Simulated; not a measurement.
{"formula": "Sr2HoCu2GaO7", "space_group": "Ima2", "property": "orbital make-up of the electronic states", "method": {"name": "r²SCAN+U (U = 3 eV on Cu), with Löwdin's projections of the states", "program": "our DFT code", "known_error": "In our tests on eleven compounds of Cr to Ni, VASP's U, which acts on other orbitals than our DFT code's, gave the d states 1 to 9 points more of the valence edge, in one made the lowest empty state another band's, and moved the d states' centre up by up to 0.4 eV and the anion's p down by up to 0.6 in the five where those were compared, while another choice of orbitals often changes a share by 10 to 60% of itself."}, "notes": ["Our DFT code projects the states on free atoms' orbitals, made orthogonal by Löwdin's method, and our own script averages over energy, so counts and shares are approximate.", "A shell's centre is the mean energy of the middle 80% of its filled states, over all its element's atoms, and its marks are the means around their 10% and 90% points. Its count includes its share of the bonds, so a formally empty shell has one too.", "What a shell has below the lowest energy that is counted, as in the 2s bands of N, O and F, is left out, so its count can be short.", "Energies are from the valence-band top, and states are counted down to −12 eV, or −17 for Ga 4s. A shell may have gaps between its marks, so its centre is a mean and needn't be a level. Weight in a distant band can pull a mark far out, and the centre too.", "The U lowers the filled states of the shell that it acts on and raises the empty ones, so these figures depend on its size.", "The shares of the highest filled and the lowest empty state are means over any states that are degenerate with them. Those within 0.3 eV can differ, since a flatter band nearby can outweigh that state.", "The rest of the states lies in shells that aren't named, such as most elements' outer s, or in no orbital, as between the atoms. Most metals' empty p shells aren't projected on, so their neighbours' counts and shares take in part of that weight.", "The empty d shell of Sr is projected on for the shares, and not for the counts.", "The d shells of Sr and Ho are wide enough to take in part of the neighbours' states, so their weight in the filled states can be too high.", "The remaining notes are on the crystal's structure and ground state.", "Ho is calculated as trivalent, with its 4f electrons held in the core, so their moment and levels are left out. Its PAW file is pslibrary's, regenerated with an added f projector that was set by agreement with VASP.", "In our tests on ten oxides and oxychlorides of divalent Cu, the gap in r²SCAN with a U missed measured ones by 0.4 eV on average, and was from 1.0 too narrow to 0.4 too wide.", "r²SCAN+U can choose the wrong magnetic order, or give one to a crystal that really has none."], "caution": "The crystal's structure or ground state is in some doubt; see the notes after the results.", "values": {"filled_shells": {"Ho 5d": {"electrons_per_atom": 1.2, "centre_eV": -3.49, "lower_mark_eV": -5.7, "upper_mark_eV": -1.6}, "Cu 3d": {"electrons_per_atom": 9.2, "centre_eV": -3.77, "lower_mark_eV": -5.7, "upper_mark_eV": -1.5}, "Ga 4s": {"electrons_per_atom": 0.5, "centre_eV": -5.63, "lower_mark_eV": -7.5, "upper_mark_eV": -3.6}, "Ga 4p": {"electrons_per_atom": 0.8, "centre_eV": -3.28, "lower_mark_eV": -4.6, "upper_mark_eV": -1.8}, "O 2p": {"electrons_per_atom": 5.1, "centre_eV": -2.52, "lower_mark_eV": -5.4, "upper_mark_eV": -1.0}}, "shares_within_0.3_eV_of_the_valence_band_top_percent": {"O 2p": 70, "Cu 3d": 25, "Ho 5d": 1, "the rest": 4}, "shares_within_0.3_eV_of_the_conduction_band_bottom_percent": {"Cu 3d": 67, "O 2p": 19, "Ho 5d": 1, "the rest": 13}, "shares_of_the_highest_filled_state_percent": {"O 2p": 73, "Cu 3d": 23, "Ho 5d": 1, "the rest": 3}, "shares_of_the_lowest_empty_state_percent": {"Cu 3d": 69, "O 2p": 14, "Ho 5d": 1, "the rest": 15}}, "structure": {"cell": {"a": 22.831, "b": 5.464, "c": 5.374}, "sites": [["Sr", "8c", 0.1505, 0.0153, 0], ["Ho", "4a", 0, 0, 0.0024], ["Cu", "8c", 0.0718, 0.5007, 0.0035], ["Ga", "4b", 0.25, 0.5702, 0.9602], ["O", "4b", 0.25, 0.6172, 0.6104], ["O", "8c", 0.0613, 0.2408, 0.2446], ["O", "8c", 0.0636, 0.7592, 0.763], ["O", "8c", 0.1759, 0.0419, 0.5247]], "relaxed_in": "r²SCAN+U (U = 3 eV on Cu)", "starting_structure": "a calculated one from the Materials Project"}, "ground_state": {"method": "r²SCAN+U", "program": "our DFT code", "energy_above_hull_meV_per_atom": 0, "magnetic_order_without_4f_moments": "antiferromagnetic"}, "notes_on_the_results": {"notes": ["The remaining notes are on the crystal's structure and ground state.", "The electrons with a U may settle in several states, and this is the lowest that a search found in this cell."]}, "run_times": {"this_property": ["Our DFT code, r²SCAN+U single point with density of states, 2 runs (26 atoms, 5×5×5 k-mesh, 11×11×11 k-mesh for the density of states, spin-polarised): 10 to 14 min each on 16 vCPUs (AMD EPYC).", "Of these, the runs added for the analysis of the shells (methods run: r²SCAN+U) used 2.8 vCPU-hours.", "Of these, the runs added for the analysis of the band edges (methods run: r²SCAN+U) used 3.7 vCPU-hours.", "A calculation may also rest on runs that weren't added for it."]}}